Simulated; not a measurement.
{"formula": "Ba2AgGa3Al4", "space_group": "P-4m2", "property": "vacancy", "of": {"defect": "Al vacancy", "site": ["Al", "1d", 0, 0, 0.5], "charge": 0}, "method": {"name": "r²SCAN supercell, relaxed in a fixed cell", "program": "dft", "known_error": "In 25 pure metals the vacancy's energy was 0.3 eV from the measured one on average and up to 1.1 eV off; no alloy or metallic compound was checked, and of magnetic compounds only two oxides, whose O vacancies were 0.3 and 0.9 eV too high."}, "notes": ["It is in a supercell of 50 atoms that repeats every 10.1 Å.", "In the compound the chemical potential of Al is at most its element's, and wherever it is lower, the vacancy costs less by as much.", "An element's sites are numbered in the order in which the structure lists them."], "values": {"formation_energy_with_its_atom_put_in_its_element_eV": 0.94, "the_same_with_no_atom_moved_eV": 1.1, "element_as": "fcc Al (space group Fm-3m)", "change_of_net_moment_muB": 0.0}, "structure": {"cell": {"a": 4.531, "c": 11.118}, "sites": [["Ba", "2g", 0, 0.5, 0.2521], ["Ag", "1a", 0, 0, 0], ["Ga", "1b", 0.5, 0.5, 0], ["Ga", "2g", 0, 0.5, 0.6317], ["Al", "1c", 0.5, 0.5, 0.5], ["Al", "1d", 0, 0, 0.5], ["Al", "2g", 0, 0.5, 0.8745]], "relaxed_in": "r²SCAN", "starting_structure": "a calculated one from the Alexandria database"}, "ground_state": {"method": "r²SCAN", "program": "dft", "energy_above_hull_meV_per_atom": 30, "magnetic_order": "none"}, "notes_on_the_results": {"notes": ["Of the sites that DFT relaxed, the cheapest is Al2.", "Relaxing moves the nearest atoms: 4 Ga by 0.11 Å outwards; 4 Al by 0.01 Å outwards.", "A learned potential (PET-OMat) gave DFT its first guesses, and found no other low minimum by pushing the atoms around this vacancy. Also relaxed: Al1, 0.11 eV higher (its largest move is Ga's 0.16 Å); Al3, 0.17 eV higher (its largest move is Ga's 0.15 Å). Part of that comparison is only on the relaxation's coarser k-points."]}, "run_times": {"this_property": ["The learned potential PET-OMat, relaxations of a supercell with a vacancy (49 atoms, 3 defect positions): 50 s on 16 vCPUs (AMD EPYC).", "r²SCAN relaxation in a fixed cell, 4 runs (18 k-points): from 20 s (50 atoms, 4 steps) to 50 s (49 atoms, 4 steps) on 16 vCPUs, summing to 2.1 min.", "r²SCAN single point, 11 runs (49 atoms): from 27 s (18 k-points) to 5.5 min (144 k-points) on 16 vCPUs, summing to 17 min.", "r²SCAN single point, 2 runs (10 atoms): 21 s (90 k-points) and 2.3 min (720 k-points) on 4 vCPUs (Intel Xeon).", "Together these used 5.6 vCPU-hours.", "Its runs, timed or not, include those on the perfect crystal, but not any shared ones behind its element's energy."]}}